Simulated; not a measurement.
{"material": "monolayer PdSe₂ on TiSe₂", "family": "contacts to monolayer semiconductors", "design": {"channel": "PdSe2", "contact": "TiSe2", "face": null}, "system": "monolayer PdSe₂ on TiSe₂", "channel": "PdSe₂", "contact": "TiSe₂", "contact_structure": "1T", "contact_face": "(0001)", "method": "One unstrained sheet on a slab of the contact, relaxed in r²SCAN+rVV10 by our DFT code, with 0.1 eV of Gaussian smearing, from a structure that the learned potential PET-MAD had chosen and relaxed. The free sheet's HSE06 band edges, with spin–orbit shifts from r²SCAN in VASP, are placed by the electrostatic potential at the sheet's innermost atoms. The values are the cells' weighted mean.", "check_against_measurements": {"summary": "Against published spectra of 18 monolayers on clean conductors (such as those of Bruix et al.), hole barriers were 0.20 eV off (root mean square, and 0.64 at worst), and the change from one channel to another 0.13 eV off, while three monolayer transistors' electron barriers (Xing et al. and Liu et al.) were 0.16 to 0.63 eV under the calculated ones. The change from one contact to another is much less sure: in those spectra it was 0.23 eV off, no better than predicting no change (0.20), and in devices, mostly of thicker flakes that were calculated as one sheet, it was 0.34 eV off against 0.42, a gain that rests on one laboratory's series, with only 5 of 14 large calculated changes measured at half their size or more. One more measured contact gave no result, as its relaxation didn't settle. A later comparison, with one spectrum each of MoSSe, WSSe, PtTe₂, phosphorene, arsenene and PbI₂ (such as that of Sakano et al.), was worse: their hole barriers were 0.38 eV off (0.73 for phosphorene), and a change of channel 0.41 eV, against 0.73 for predicting none. Beyond those, only the dichalcogenides of Mo and W, PtSe₂, InSe and GaSe were compared. The other properties, the metallic compounds and most of the other contacts weren't.", "properties": {"electron barrier": {"bar": "missed, with an error of 0.23 eV in a change of contact in spectra, against 0.20 for predicting no change, though it met the bar in devices and, over all the spectra, for a change of channel", "least_change_taken_as_resolved": "0.45 eV"}, "hole barrier": {"bar": "missed, with an error of 0.23 eV in a change of contact in spectra, against 0.20 for predicting no change, though it met the bar in devices and, over all the spectra, for a change of channel", "least_change_taken_as_resolved": "0.45 eV"}}, "failed": {"a barrier's change between two contacts, against spectra": "an error in a change of 0.23 eV, against a bar of 0.40 and 0.20 for predicting no change, though it beat that against devices"}}, "limits": "This is an ideal, clean and static contact to an undoped sheet, unlike a metal that is evaporated straight onto one. The free sheet's edges are moved rigidly, which leaves out the contact's screening of the gap and the mixing of their states. Barriers read from transistors can be far lower. Only pure Fe, Co and Ni have spin, and no charge density wave is looked for, though a contact's free top layer can relax into one. The sheet can shift one thin slab's work function by up to about 0.3 eV.", "definitions": "The electron barrier is the sheet's conduction edge less the Fermi level, and the hole barrier the Fermi level less its valence edge. The spacing is between the two facing planes of atoms. The work of separation parts the two without letting either relax.", "free_sheet": {"structure": "pentagonal", "lattice_A": [5.642, 5.847], "ionisation_energy_eV": 5.971, "electron_affinity_eV": 3.726}, "values": {"electron_barrier_eV": 1.593, "hole_barrier_eV": 0.652, "work_function_of_slab_underside_eV": 5.528, "vacuum_level_change_on_adding_sheet_eV": -0.186, "rigid_work_of_separation_J_per_m2": 0.271, "spacing_between_outer_planes_A": 3.172}, "cells": [{"contact_thickness": "2 layers", "contact_strains": [0.0172, -0.0065], "area_A2": 164.92, "weight": 1, "values": {"electron_barrier_eV": 1.593, "hole_barrier_eV": 0.652, "work_function_of_slab_underside_eV": 5.528, "vacuum_level_change_on_adding_sheet_eV": -0.186, "rigid_work_of_separation_J_per_m2": 0.271, "spacing_between_outer_planes_A": 3.172}, "largest_force_eV_per_A": 0.023, "structure_from_learned_potential": {"cell_A": [[-11.283, 5.847, 0.0], [-5.642, -11.693, 0.0], [0.0, 0.0, 27.946]], "symbols": ["Se", "Se", "Pd", "Pd", "Se", "Se", "Se", "Se", "Pd", "Pd", "Se", "Se", "Se", "Se", "Pd", "Pd", "Se", "Se", "Se", "Se", "Pd", "Pd", "Se", "Se", "Se", "Se", "Pd", "Pd", "Se", "Se", "Se", "Se", "Se", "Se", "Se", "Se", "Se", "Se", "Se", "Se", "Se", "Se", "Se", "Se", "Se", "Ti", "Ti", "Ti", "Ti", "Ti", "Ti", "Ti", "Ti", "Ti", "Ti", "Ti", "Ti", "Ti", "Ti", "Ti", "Se", "Se", "Se", "Se", "Se", "Se", "Se", "Se", "Se", "Se", "Se", "Se", "Se", "Se", "Se", "Se", "Se", "Se", "Se", "Se", "Se", "Se", "Se", "Se", "Se", "Se", "Se", "Se", "Se", "Se", "Ti", "Ti", "Ti", "Ti", "Ti", "Ti", "Ti", "Ti", "Ti", "Ti", "Ti", "Ti", "Ti", "Ti", "Ti", "Se", "Se", "Se", "Se", "Se", "Se", "Se", "Se", "Se", "Se", "Se", "Se", "Se", "Se", "Se"], "positions_A": [[-22.744, -13.581, 20.94], [-21.134, -10.645, 20.935], [-20.521, -12.88, 20.174], [-17.678, -9.956, 20.188], [-19.901, -9.276, 19.44], [-18.293, -12.189, 19.463], [-22.767, -7.737, 20.872], [-21.156, -4.805, 20.946], [-20.529, -7.039, 20.168], [-17.691, -4.126, 20.152], [-19.929, -3.471, 19.417], [-18.3, -6.373, 19.425], [-17.063, -13.599, 20.913], [-15.441, -10.66, 20.905], [-14.867, -12.894, 20.083], [-12.066, -9.959, 20.086], [-14.299, -9.292, 19.338], [-12.649, -12.203, 19.335], [-17.066, -7.717, 20.938], [-15.455, -4.803, 20.884], [-14.873, -7.033, 20.086], [-12.048, -4.112, 20.074], [-14.283, -3.407, 19.368], [-12.663, -6.348, 19.299], [-11.467, -7.711, 20.829], [-9.82, -4.806, 20.82], [-9.234, -7.049, 20.069], [-6.406, -4.131, 20.084], [-8.612, -3.441, 19.306], [-6.98, -6.399, 19.358], [0.057, 0.057, 16.146], [-3.337, -1.121, 16.187], [-4.111, -4.655, 16.152], [-4.856, -8.146, 16.131], [-5.965, 1.226, 16.177], [-6.741, -2.317, 16.162], [-7.5, -5.802, 16.097], [-8.213, -9.293, 16.104], [-8.588, 3.57, 16.137], [-9.36, 0.032, 16.184], [-10.137, -3.478, 16.11], [-10.858, -6.968, 16.119], [-11.992, 2.377, 16.195], [-12.761, -1.154, 16.108], [-13.494, -4.646, 16.101], [-1.95, 0.393, 14.634], [-5.339, -0.768, 14.676], [-6.091, -4.269, 14.613], [-6.835, -7.78, 14.587], [-7.972, 1.556, 14.666], [-8.73, -1.942, 14.633], [-9.491, -5.446, 14.582], [-10.231, -8.948, 14.613], [-10.612, 3.904, 14.651], [-11.356, 0.404, 14.656], [-12.118, -3.11, 14.579], [-12.854, -6.619, 14.582], [-2.71, -3.119, 14.676], [-3.475, -6.62, 14.61], [-15.5, -4.279, 14.597], [-1.352, -1.545, 13.133], [-4.723, -2.686, 13.136], [-5.485, -6.198, 13.082], [-6.245, -9.731, 13.088], [-7.358, -0.359, 13.138], [-8.115, -3.853, 13.094], [-8.876, -7.387, 13.079], [-3.987, 0.787, 13.127], [-9.997, 1.971, 13.14], [-10.746, -1.511, 13.108], [-11.51, -5.043, 13.06], [-6.621, 3.12, 13.102], [-13.378, 0.825, 13.13], [-14.149, -2.698, 13.078], [-14.903, -6.227, 13.098], [0.0, 0.0, 10.034], [-3.385, -1.169, 10.034], [-4.137, -4.677, 10.034], [-4.889, -8.185, 10.034], [-6.018, 1.169, 10.034], [-6.77, -2.339, 10.034], [-7.522, -5.847, 10.034], [-8.274, -9.354, 10.034], [-8.65, 3.508, 10.034], [-9.403, 0.0, 10.034], [-10.155, -3.508, 10.034], [-10.907, -7.016, 10.034], [-12.035, 2.339, 10.034], [-12.788, -1.169, 10.034], [-13.54, -4.677, 10.034], [-2.006, 0.39, 8.515], [-5.391, -0.78, 8.515], [-6.143, -4.288, 8.515], [-6.895, -7.795, 8.515], [-8.024, 1.559, 8.515], [-8.776, -1.949, 8.515], [-9.528, -5.457, 8.515], [-10.28, -8.965, 8.515], [-10.656, 3.898, 8.515], [-11.408, 0.39, 8.515], [-12.161, -3.118, 8.515], [-12.913, -6.626, 8.515], [-2.758, -3.118, 8.515], [-3.51, -6.626, 8.515], [-15.546, -4.288, 8.515], [-1.379, -1.559, 7.0], [-4.764, -2.728, 7.0], [-5.516, -6.236, 7.0], [-6.268, -9.744, 7.0], [-7.397, -0.39, 7.0], [-8.149, -3.898, 7.0], [-8.901, -7.406, 7.0], [-4.012, 0.78, 7.0], [-10.029, 1.949, 7.0], [-10.782, -1.559, 7.0], [-11.534, -5.067, 7.0], [-6.644, 3.118, 7.0], [-13.414, 0.78, 7.0], [-14.167, -2.728, 7.0], [-14.919, -6.236, 7.0]]}, "structure_after_dft": {"cell_A": [[-11.283, 5.847, 0.0], [-5.642, -11.693, 0.0], [0.0, 0.0, 27.946]], "symbols": ["Se", "Se", "Pd", "Pd", "Se", "Se", "Se", "Se", "Pd", "Pd", "Se", "Se", "Se", "Se", "Pd", "Pd", "Se", "Se", "Se", "Se", "Pd", "Pd", "Se", "Se", "Se", "Se", "Pd", "Pd", "Se", "Se", "Se", "Se", "Se", "Se", "Se", "Se", "Se", "Se", "Se", "Se", "Se", "Se", "Se", "Se", "Se", "Ti", "Ti", "Ti", "Ti", "Ti", "Ti", "Ti", "Ti", "Ti", "Ti", "Ti", "Ti", "Ti", "Ti", "Ti", "Se", "Se", "Se", "Se", "Se", "Se", "Se", "Se", "Se", "Se", "Se", "Se", "Se", "Se", "Se", "Se", "Se", "Se", "Se", "Se", "Se", "Se", "Se", "Se", "Se", "Se", "Se", "Se", "Se", "Se", "Ti", "Ti", "Ti", "Ti", "Ti", "Ti", "Ti", "Ti", "Ti", "Ti", "Ti", "Ti", "Ti", "Ti", "Ti", "Se", "Se", "Se", "Se", "Se", "Se", "Se", "Se", "Se", "Se", "Se", "Se", "Se", "Se", "Se"], "positions_A": [[-22.738, -13.601, 20.896], [-21.142, -10.656, 20.904], [-20.524, -12.881, 20.138], [-17.678, -9.958, 20.147], [-19.902, -9.272, 19.408], [-18.31, -12.173, 19.412], [-22.767, -7.744, 20.828], [-21.172, -4.815, 20.891], [-20.537, -7.041, 20.126], [-17.691, -4.133, 20.1], [-19.924, -3.474, 19.362], [-18.312, -6.371, 19.38], [-17.055, -13.622, 20.821], [-15.45, -10.684, 20.854], [-14.869, -12.9, 20.01], [-12.066, -9.96, 20.017], [-14.306, -9.297, 19.281], [-12.651, -12.196, 19.282], [-17.057, -7.729, 20.887], [-15.462, -4.822, 20.817], [-14.879, -7.042, 20.018], [-12.054, -4.116, 19.974], [-14.29, -3.391, 19.313], [-12.68, -6.343, 19.211], [-11.461, -7.715, 20.738], [-9.834, -4.82, 20.708], [-9.232, -7.054, 19.985], [-6.401, -4.133, 20.043], [-8.586, -3.43, 19.229], [-6.971, -6.394, 19.313], [0.063, 0.052, 16.154], [-3.34, -1.124, 16.196], [-4.116, -4.67, 16.166], [-4.86, -8.157, 16.138], [-5.962, 1.223, 16.179], [-6.738, -2.326, 16.17], [-7.501, -5.814, 16.101], [-8.211, -9.299, 16.103], [-8.584, 3.565, 16.137], [-9.361, 0.022, 16.195], [-10.143, -3.495, 16.118], [-10.854, -6.978, 16.122], [-11.985, 2.37, 16.207], [-12.759, -1.17, 16.113], [-13.491, -4.658, 16.104], [-1.964, 0.413, 14.641], [-5.358, -0.75, 14.679], [-6.115, -4.257, 14.627], [-6.853, -7.762, 14.586], [-7.99, 1.574, 14.663], [-8.753, -1.927, 14.651], [-9.505, -5.428, 14.585], [-10.241, -8.932, 14.614], [-10.625, 3.927, 14.661], [-11.379, 0.418, 14.666], [-12.136, -3.095, 14.585], [-12.869, -6.605, 14.582], [-2.731, -3.099, 14.689], [-3.489, -6.602, 14.626], [-15.511, -4.259, 14.602], [-1.353, -1.554, 13.154], [-4.723, -2.695, 13.155], [-5.482, -6.202, 13.094], [-6.244, -9.738, 13.098], [-7.362, -0.368, 13.154], [-8.115, -3.857, 13.108], [-8.877, -7.39, 13.083], [-3.986, 0.778, 13.137], [-10.002, 1.963, 13.155], [-10.744, -1.516, 13.122], [-11.511, -5.048, 13.067], [-6.62, 3.112, 13.111], [-13.382, 0.821, 13.151], [-14.152, -2.703, 13.09], [-14.904, -6.234, 13.107], [0.0, 0.0, 10.065], [-3.385, -1.169, 10.065], [-4.137, -4.677, 10.065], [-4.889, -8.185, 10.065], [-6.018, 1.169, 10.065], [-6.77, -2.339, 10.065], [-7.522, -5.847, 10.065], [-8.274, -9.354, 10.065], [-8.65, 3.508, 10.065], [-9.403, 0.0, 10.065], [-10.155, -3.508, 10.065], [-10.907, -7.016, 10.065], [-12.035, 2.339, 10.065], [-12.788, -1.169, 10.065], [-13.54, -4.677, 10.065], [-2.006, 0.39, 8.554], [-5.391, -0.78, 8.554], [-6.143, -4.288, 8.554], [-6.895, -7.795, 8.554], [-8.024, 1.559, 8.554], [-8.776, -1.949, 8.554], [-9.528, -5.457, 8.554], [-10.28, -8.965, 8.554], [-10.656, 3.898, 8.554], [-11.408, 0.39, 8.554], [-12.161, -3.118, 8.554], [-12.913, -6.626, 8.554], [-2.758, -3.118, 8.554], [-3.51, -6.626, 8.554], [-15.546, -4.288, 8.554], [-1.379, -1.559, 7.035], [-4.764, -2.728, 7.035], [-5.516, -6.236, 7.035], [-6.268, -9.744, 7.035], [-7.397, -0.39, 7.035], [-8.149, -3.898, 7.035], [-8.901, -7.406, 7.035], [-4.012, 0.78, 7.035], [-10.029, 1.949, 7.035], [-10.782, -1.559, 7.035], [-11.534, -5.067, 7.035], [-6.644, 3.118, 7.035], [-13.414, 0.78, 7.035], [-14.167, -2.728, 7.035], [-14.919, -6.236, 7.035]]}}], "run_times": ["starting structure from the learned potential PET-MAD (120 atoms): 48 s on 16 vCPUs (AMD EPYC).", "r²SCAN+rVV10 relaxation in our DFT code (120 atoms): 1,163 s on 60 vCPUs (AMD EPYC).", "r²SCAN+rVV10 single point in our DFT code (120 atoms): 109 s on 60 vCPUs (AMD EPYC).", "r²SCAN+rVV10 single points on the whole and its two parts in our DFT code (120 atoms): 189 s on 60 vCPUs (AMD EPYC)."]}